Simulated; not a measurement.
{"step": "CH3C(CH)NH* → CH3C(CH)N* + H*", "face": "NiAl(110)", "about": "Part of a network of reactions for the thermal atomic layer deposition of NiAl on itself. The slab was cut from the crystal at rev-vdW-DF2's lattice (a = 2.881 Å), and is 6.2 Å thick, with its lowest 50% of atoms held and Al and Ni outermost. In rev-vdW-DF2 it had the lowest surface energy of 8 endings of 5 low-index faces that aren't polar, each in its smallest cell, at chemical potentials midway between those of the film's equilibria with its two neighbouring solids. In rev-vdW-DF2's tests of this slab with Cl, CO and an adatom, a finer k-mesh than the energies' moved an energy of adsorption by up to 0.02 eV (1.2%), a wider cell (where the site was the same) by 0.01 eV (1.1%), and more held layers by 0.04 eV (2.9%), where the percentages are of those energies' mean size.", "method": "Plane-wave PAW DFT in our DFT code. rev-vdW-DF2 made the structures and vibrations, from starts that learned potentials proposed, and r²SCAN+rVV10, optB88-vdW and RPBE are single points on those structures. optB88-vdW is close kin to rev-vdW-DF2, so their agreement shows little, and RPBE has no dispersion, so it binds large fragments too weakly. A star marks what is adsorbed. Each fragment is alone in its cell on a clean face, where a film that grows is crowded and rough. Energies are electronic, with no zero-point energy unless they say so. The slab is Al32Ni32, with its lowest 32 atoms held, in a cell of 0.94 nm² by 22.5 Å, with a dipole correction. Its k-mesh is 2×2 shifted for structures and 3×3 for energies, which are extrapolated from a Gaussian smearing of 0.2 eV. Each energy had a search for lower electronic states. rev-vdW-DF2's also tested for a magnet, and the other methods have spin only where it found one. Wavenumbers are with the slab held still, so by the reduced mass the stretch of a bond to one of its atoms is too low, by up to about half where that atom is much the lighter. Reactants and products are each at their lowest found, and apart, from runs that aren't among those timed here. Atoms count as bonded within 1.22 times the sum of their covalent radii plus 0.1 Å, and hollows of different stacking aren't told apart.", "search": "The learned potential PET-MAD began 18 scans and 40 guesses with the bonds half made, and refined the lowest, which it also tried at 24 other places. Another learned potential climbed from 32 copies of the lowest tops. DFT tried 2 of the lowest paths, and a lower one may exist. Moves between sites and conformers are taken to be faster than the step. One calculator jumped between all these structures, which is the likely cause of any warning on its trajectory's energy.", "known_errors": ["Against 15 barriers of small molecules on Ru, Rh, Ir and NiAl, derived from measurements (three are those of functionals that match molecular beams, one of them RPBE), the mean absolute error was 0.41 eV (46% of the mean size) in rev-vdW-DF2, 0.50 (55%) in r²SCAN+rVV10, 0.35 (39%) in optB88-vdW and 0.16 (18%) in RPBE. On average rev-vdW-DF2 put the 7 from the gas 0.56 eV (77%) too low, the 5 splittings on the surface 0.29 eV (31%) too low and the 3 recombinations 0.28 eV (22%) too high. In rev-vdW-DF2, 29 differences between them of over 0.2 eV (0.87 on average) were 58% off, and 86% had the right sign. So rev-vdW-DF2 missed our pass mark (0.2 eV and 25%, with differences under 50% off and 85% right in sign). RPBE met it. Trends between faces are barely tested. No measured case had a halogen, a precursor or a large ligand, or was on Mo or a silicide.", "A random 162 steps were searched again on PET-MAD alone, about three times as hard and from another seed. In rev-vdW-DF2 its top was over 0.1 eV lower (about 14% of a typical barrier) in 24, and that much higher in 11. Only 10 of the lower ones were converged saddles that lead to the products, and those were at most 0.5 eV lower.", "As a test of the program alone, VASP made r²SCAN+rVV10 single points on the same structures for 1099 steps of smaller fragments without spin. Its barriers differed from our DFT code's by a mean 0.004 eV (0.6% of their mean size), and by at most 0.03."], "outcome": "The top is a saddle that was converged on DFT's forces, with a negative curvature along its mode. DFT relaxations from its two sides gave the structures before and after it. Those could stop at 0.05 eV/Å, so either may be a shelf and no true minimum.", "top_above_the_reactants_eV": {"rev-vdW-DF2": 1.31, "r²SCAN+rVV10": 1.28, "optB88-vdW": 1.39, "RPBE": 1.64, "range": "0.36 eV, 26% of their mean size (0.11 eV without RPBE)"}, "reaction_energy_eV": {"rev-vdW-DF2": 0.15, "r²SCAN+rVV10": 0.0, "optB88-vdW": 0.24, "RPBE": 0.46, "range": "0.46 eV, 216% of their mean size (0.24 eV without RPBE)", "signs": "too near zero to tell"}, "rates": {"about": "By transition-state theory, at kT/h over the highest in free energy of the top and the two sides, with no tunnelling, diffusion or count of equivalent paths. Where two fragments meet, a constant is per site, and is to be multiplied by both coverages. The adsorbate's atoms vibrate harmonically on a rigid slab, with imaginary modes and those under 50 cm⁻¹ raised to that, which understates the entropy of what is loosely bound.", "°C": [200, 300, 400], "forward": {"rev-vdW-DF2_zero_point_change_to_the_top_eV": -0.19, "rev-vdW-DF2_prefactor_over_the_top_at_300_°C_per_s": "1.6e+12", "log10_rate_constant_per_s": {"rev-vdW-DF2": [0.2, 2.4, 3.9], "r²SCAN+rVV10": [0.5, 2.6, 4.1], "optB88-vdW": [-0.6, 1.7, 3.3], "RPBE": [-3.3, -0.6, 1.4], "range": [3.8, 3.2, 2.7], "range_without_RPBE": [1.1, 0.9, 0.8]}}, "backward": {"rev-vdW-DF2_zero_point_change_to_the_top_eV": -0.02, "rev-vdW-DF2_prefactor_over_the_top_at_300_°C_per_s": "1.4e+13", "log10_rate_constant_per_s": {"rev-vdW-DF2": [1.0, 3.2, 4.7], "r²SCAN+rVV10": [-0.3, 2.1, 3.8], "optB88-vdW": [1.1, 3.3, 4.8], "RPBE": [0.7, 3.0, 4.5], "range": [1.4, 1.2, 1.0], "range_without_RPBE": [1.4, 1.2, 1.0]}}}, "in_rev-vdW-DF2": {"apart": {"CH3C(CH)NH*": "C to 1 Al and 1 Ni; N to 1 Al", "CH3C(CH)N*": "C to 1 Al and 2 Ni; C to 1 Ni; N to 2 Al and 1 Ni", "H*": "H to 1 Al and 2 Ni"}, "along_the_path": {"before": {"eV_against_the_top_on_the_structures_mesh": -1.23, "parting_N8–H9_Å": 1.03, "bonded": "C to 1 Al and 1 Ni; C to 1 Ni; N to 1 Al and 1 Ni"}, "top": {"eV_against_the_top_on_the_structures_mesh": 0.0, "parting_N8–H9_Å": 1.49, "bonded": "C to 1 Al and 1 Ni; C to 1 Ni; N to 1 Al and 2 Ni; H to 1 Ni"}, "after": {"eV_against_the_top_on_the_structures_mesh": -1.04, "parting_N8–H9_Å": 3.03, "bonded": "C to 1 Al and 1 Ni; C to 1 Ni; N to 1 Al and 2 Ni; H to 1 Al and 2 Ni"}}, "at_the_top": {"bonds_to_the_slab_Å": {"C1–Al(s)": [2.0], "C1–Ni(s)": [2.13], "C3–Ni(s)": [2.07], "N8–Al(s)": [1.87], "N8–Ni(s)": [2.03, 2.22], "H9–Ni(s)": [1.52]}, "own_bonds_Å": {"C1–H2": 1.1, "C1–C3": 1.41, "C3–C4": 1.5, "C4–H5": 1.1, "C4–H6": 1.1, "C4–H7": 1.1, "C3–N8": 1.39}, "bader_charge_e": -1.65, "bader_charges_e": {"C1": -0.8, "H2": 0.02, "C3": 0.33, "C4": 0.03, "H5": 0.02, "H6": 0.02, "H7": 0.02, "N8": -1.35, "H9": 0.07}, "work_function_eV": {"clean": 4.89, "with_it": 4.26}, "d_band_centre_of_the_bonded_atoms_when_clean_eV": -1.53, "largest_move_of_a_slab_atom_Å": 0.24, "wavenumbers_cm-1": "1082i 121 160 176 228 263 291 317 414 518 575 652 838 909 977 1005 1072 1266 1333 1352 1422 1428 1766 2928 2985 2988 3032", "structure_Å": "C1 0.00 0.00 1.61; H2 -0.06 0.86 2.29; C3 1.00 -0.95 1.91; C4 1.95 -0.87 3.07; H5 1.49 -1.36 3.95; H6 2.15 0.18 3.34; H7 2.89 -1.38 2.86; N8 1.03 -2.11 1.14; H9 -0.19 -2.93 1.40; Al(s) -1.30 -0.31 0.13; Ni(s) 1.39 -0.22 0.01; Al(s) 2.35 -2.85 0.05; Ni(s) -0.42 -2.81 -0.10"}}, "run_times": ["a search for a fragment's poses with the learned potential PET-MAD (73 atoms): 425 s on 16 vCPUs (AMD EPYC).", "a search for a step's saddles with the learned potential PET-MAD (73 atoms): 671 s on 16 vCPUs (AMD EPYC).", "rev-vdW-DF2 search for a saddle and its ends in our DFT code, with the learned potential PET-MAD choosing the steps (73 atoms): 410 s on 16 vCPUs (AMD EPYC).", "rev-vdW-DF2 relaxation of a slab in our DFT code (64 atoms): 23 s on 16 vCPUs (AMD EPYC).", "rev-vdW-DF2 single point on a slab in our DFT code, with a search for lower electronic states, 3 runs (64 to 73 atoms): 11 to 208 s each on 16 vCPUs (AMD EPYC).", "r²SCAN+rVV10 single point on a slab in our DFT code, with a search for lower electronic states, 2 runs (64 to 73 atoms): 71 to 114 s each on 16 vCPUs (AMD EPYC).", "optB88-vdW single point on a slab in our DFT code, with a search for lower electronic states, 2 runs (64 to 73 atoms): 18 to 36 s each on 16 vCPUs (AMD EPYC).", "RPBE single point on a slab in our DFT code, with a search for lower electronic states, 2 runs (64 to 73 atoms): 17 to 29 s each on 16 vCPUs (AMD EPYC).", "searches for saddles and their ends with a learned potential, and not DFT (73 atoms): 11 s on one shared H100.", "rev-vdW-DF2 force constants of an adsorbate by finite differences in our DFT code, 2 runs (73 atoms): 290 to 440 s each on 16 vCPUs (AMD EPYC)."]}